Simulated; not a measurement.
{"material": "amorphous SiO₂/largely crystalline HfO₂ with an oxide layer of 50% Al and 50% Mg", "family": "dipole layers between amorphous silica and largely crystalline hafnia", "design": {"dopant": "Al", "codopant": "Mg", "share": 50}, "added_cations_1e14_per_cm2": {"Al": 3.63, "Mg": 3.63}, "method": "Learned potentials made this structure. NEP89 quenched the two films, and PET-MAD relaxed them, and then, with every mass set to 25 u, melted the middle of the stack at 5000 K, held it at 3200 K for 4.5 ps, cooled it to 1400 K in 9 ps and then to 100 K, and relaxed it. r²SCAN at 500 eV (PAW, Γ point, dipole correction) then relaxed it for up to 12 steps, towards 0.12 eV/Å. Atoms tagged 0 stayed where the potentials put them, and those tagged 2 moved as one body. The undoped stacks' and crystalline oxides' values were calculated beforehand in the DFT code, with the same PAW files. A threshold shift is the vacuum step of a blank, which is the same stack with a layer of HfO₂, less this stack's.", "check_against_measurements": "This method missed its check: for six elements, differences between mean shifts were 0.32 V off, where 0.25 was allowed and predicting no change gives 0.44. That supports a large change's direction, and not its size. The other quantities are unchecked. Measured with Al alone, in other stacks: +40 mV for each 10¹⁴/cm² (Suarez-Segovia et al., IEEE Electron Device Letters), and +0.12 V for 0.56 nm of its oxide (Zheng et al., IEEE Transactions on Electron Devices, 2022).", "limits": "There is no silicon channel, gate metal or fixed charge, and the layer was put at the interface by hand. The potentials have no explicit long-range electrostatics. PET-MAD's energies favour large dipoles more than r²SCAN's do, so it probably exaggerates differences between layers. The slab's free faces can set its gap. The melt's height is fixed by an assumed volume for each oxide, which the added thickness mostly repeats.", "note": "This is one small glass. Its step scatters from glass to glass by 0.6 to 1.2 V, depending on the layer, so only the mean of many is a prediction. A state's shares are as the DFT code divides it among the atoms, and another division would give other shares.", "zero_of_the_shifts": "The blank only adds HfO₂ to HfO₂, which should shift nothing, yet its vacuum step lies 0.26 ± 0.05 V from that of the stack with no layer, for an unknown cause. So the zero of these shifts is unsure by about that much, and those from the blank were mostly more negative than the measured ones.", "threshold_shift_of_all_cells_V": {"mean": -0.264, "standard_error": 0.083, "cells": 128, "mean_from_the_stack_with_no_layer": 0.0}, "r2SCAN": {"vacuum_step_hafnia_less_silica_eV": -1.832, "slab_gap_eV": 3.775, "highest_filled_state_shares": {"Si": 0.05, "O": 0.94, "Hf": 0.0, "Al": 0.0, "Mg": 0.02}, "lowest_empty_state_shares": {"Si": 0.0, "O": 0.4, "Hf": 0.59, "Al": 0.0, "Mg": 0.0}, "threshold_shift_V": 0.584, "largest_force_left_eV_per_angstrom": 0.097, "dopants": {"Al": {"effective_coordination_number": 4.17, "oxygen_bond_angstrom": 1.792, "share_of_its_oxygens_on_Si": 0.31, "share_of_its_oxygens_on_Hf": 0.46}, "Mg": {"effective_coordination_number": 3.67, "oxygen_bond_angstrom": 1.988, "share_of_its_oxygens_on_Si": 0.46, "share_of_its_oxygens_on_Hf": 0.38}}, "Si_O_Si_bridges": 44, "oxygens_on_one_Si": 8, "O_O_bonds": 0}, "structure_from_the_learned_potentials": {"cell_angstrom": [10.5, 10.5, 28.0], "elements": "Si O O O O O O Si O Si O O Si O Si Si O O O O O O O Si O Si Si Si O Si O O Si O Si O O O Si Si O O O O O O Si Si O O O O O O Si Si O O O O O Si Si O O O O Si O Si O Si Hf O O Hf O O Hf Hf Hf O O Hf O O Hf O O O O O O Hf Hf O O Hf O O O O O O O O Hf O O Hf O O Hf Hf O O Hf O O O O O O Hf O Hf O O O Hf O O O Hf Hf Hf Hf O O O O O Hf Hf O O O Al Al Al Mg O Al O O O O Mg O Mg Mg O", "tags": "111010101010111010011001010101100011111010010110000111001101001101000001211112221112221121212212111211121112221221221211222121111212212121212222111111111111111111", "positions_angstrom": [[5.385, 4.007, 13.096], [1.362, 0.189, 10.946], [1.58, 4.302, 14.112], [4.388, 4.452, 6.052], [3.466, 9.306, 11.346], [7.135, 4.186, 5.985], [1.952, 2.398, 12.164], [8.097, 5.47, 6.361], [8.073, 1.305, 11.989], [2.338, 1.19, 5.797], [6.473, 1.507, 9.794], [5.652, 2.505, 7.43], [5.548, 7.454, 9.611], [6.93, 6.626, 9.856], [8.85, 4.903, 11.582], [0.326, 8.301, 8.422], [8.926, 8.331, 12.077], [5.387, 7.601, 8.03], [7.51, 8.94, 6.963], [5.398, 0.512, 11.94], [5.854, 8.563, 12.749], [2.685, 3.723, 7.764], [7.8, 0.941, 7.554], [9.054, 2.187, 12.973], [9.202, 10.196, 5.408], [6.563, 1.563, 11.416], [0.176, 9.542, 5.739], [2.45, 3.762, 12.902], [9.549, 5.746, 5.66], [1.85, 1.698, 10.723], [9.944, 6.009, 11.126], [5.148, 8.707, 5.768], [6.307, 1.23, 8.201], [0.181, 9.492, 7.353], [1.948, 9.179, 10.745], [5.182, 5.374, 12.291], [9.727, 8.14, 9.569], [4.258, 6.73, 10.319], [7.348, 5.246, 9.096], [5.132, 10.328, 6.024], [7.952, 5.542, 12.766], [1.743, 5.409, 5.824], [5.978, 4.854, 8.266], [2.767, 4.797, 11.668], [0.517, 6.892, 7.631], [3.226, 1.789, 9.749], [3.804, 6.06, 11.738], [0.481, 6.482, 6.057], [0.49, 7.967, 5.272], [2.345, 2.781, 5.339], [3.814, 0.568, 5.479], [5.752, 8.943, 10.219], [1.757, 8.706, 9.194], [10.289, 1.396, 13.639], [2.765, 4.144, 6.194], [6.256, 7.944, 6.699], [7.968, 4.359, 10.3], [6.223, 0.368, 14.706], [8.501, 5.274, 7.936], [6.17, 2.96, 12.159], [6.557, 0.323, 5.362], [7.849, 10.387, 6.292], [5.073, 9.422, 11.61], [1.009, 8.143, 11.564], [1.267, 0.123, 5.167], [0.985, 2.476, 9.549], [5.297, 0.058, 7.65], [2.272, 2.344, 8.51], [1.971, 1.234, 7.38], [5.749, 4.013, 6.876], [7.004, 6.656, 6.081], [9.983, 7.674, 11.141], [9.84, 2.106, 22.398], [6.65, 9.08, 17.217], [6.897, 1.744, 17.014], [0.166, 5.433, 18.732], [9.687, 0.477, 18.826], [3.442, 3.855, 22.824], [2.0, 7.353, 21.303], [4.59, 5.603, 22.391], [2.947, 3.778, 17.457], [4.556, 0.322, 18.728], [3.632, 8.972, 17.309], [9.838, 5.605, 22.406], [5.84, 5.604, 20.806], [5.882, 0.353, 22.772], [5.672, 2.123, 18.621], [1.8, 3.734, 19.171], [8.69, 7.356, 22.833], [4.05, 2.14, 17.086], [8.694, 0.362, 22.832], [1.806, 0.374, 19.077], [8.691, 3.854, 22.828], [4.589, 9.101, 22.396], [0.409, 9.3, 18.566], [0.59, 9.098, 20.821], [6.039, 4.49, 14.536], [0.283, 2.18, 18.799], [9.678, 3.725, 18.65], [0.633, 3.857, 22.771], [6.845, 7.352, 19.238], [6.949, 3.803, 19.192], [1.448, 5.378, 17.128], [3.118, 9.102, 21.009], [9.203, 6.451, 18.185], [9.338, 5.996, 15.415], [2.861, 7.067, 17.23], [8.369, 2.106, 21.009], [0.634, 0.355, 22.771], [7.255, 7.355, 21.299], [9.019, 0.782, 15.972], [3.442, 7.353, 22.823], [9.841, 9.105, 22.408], [5.967, 5.53, 18.743], [8.368, 9.107, 21.022], [3.114, 5.604, 21.007], [0.604, 1.047, 15.435], [0.596, 2.104, 20.815], [3.906, 5.296, 16.489], [7.004, 0.451, 19.256], [0.588, 5.608, 20.819], [3.12, 2.102, 21.014], [5.883, 3.86, 22.771], [8.06, 0.002, 17.636], [3.442, 0.351, 22.827], [5.359, 8.862, 18.702], [4.5, 3.979, 18.72], [9.298, 8.85, 17.428], [4.415, 6.968, 18.585], [7.256, 0.356, 21.304], [1.492, 7.481, 18.808], [8.367, 5.606, 21.018], [5.882, 7.35, 22.767], [8.249, 7.256, 16.55], [7.253, 3.857, 21.299], [2.999, 0.372, 17.301], [4.589, 2.104, 22.403], [7.395, 8.075, 14.864], [5.843, 2.11, 20.821], [2.086, 7.372, 15.382], [0.632, 7.356, 22.781], [5.843, 9.1, 20.814], [2.004, 3.853, 21.298], [2.005, 0.352, 21.3], [4.071, 9.508, 14.293], [9.531, 3.553, 12.228], [1.075, 10.023, 16.788], [5.368, 5.752, 15.609], [5.843, 9.017, 14.567], [3.386, 7.907, 14.3], [8.114, 4.713, 14.511], [3.236, 7.052, 12.827], [7.448, 1.452, 15.335], [3.975, 3.228, 13.494], [8.123, 2.713, 14.273], [1.221, 2.308, 16.982], [6.684, 5.866, 16.794], [4.251, 0.921, 14.138], [4.884, 7.344, 15.138], [0.834, 5.775, 15.152], [7.537, 7.489, 12.947], [2.56, 0.943, 15.217]]}, "structure_after_r2SCAN": {"cell_angstrom": [10.5, 10.5, 28.0], "elements": "Si O O O O O O Si O Si O O Si O Si Si O O O O O O O Si O Si Si Si O Si O O Si O Si O O O Si Si O O O O O O Si Si O O O O O O Si Si O O O O O Si Si O O O O Si O Si O Si Hf O O Hf O O Hf Hf Hf O O Hf O O Hf O O O O O O Hf Hf O O Hf O O O O O O O O Hf O O Hf O O Hf Hf O O Hf O O O O O O Hf O Hf O O O Hf O O O Hf Hf Hf Hf O O O O O Hf Hf O O O Al Al Al Mg O Al O O O O Mg O Mg Mg O", "tags": "111010101010111010011001010101100011111010010110000111001101001101000001211112221112221121212212111211121112221221221211222121111212212121212222111111111111111111", "positions_angstrom": [[5.176, 3.895, 13.009], [1.223, 0.146, 10.869], [1.38, 4.263, 13.98], [4.388, 4.452, 6.052], [3.334, 9.274, 11.372], [7.135, 4.186, 5.985], [1.725, 2.334, 12.106], [8.097, 5.47, 6.361], [7.918, 1.212, 11.948], [2.338, 1.19, 5.797], [6.391, 1.463, 9.786], [5.652, 2.505, 7.43], [5.492, 7.401, 9.602], [6.89, 6.6, 9.874], [8.747, 4.849, 11.576], [0.326, 8.301, 8.422], [8.787, 8.259, 12.055], [5.387, 7.601, 8.03], [7.51, 8.94, 6.963], [5.261, 0.433, 11.917], [5.682, 8.462, 12.735], [2.685, 3.723, 7.764], [7.8, 0.941, 7.554], [8.877, 2.102, 12.925], [9.202, 10.196, 5.408], [6.413, 1.477, 11.395], [0.176, 9.542, 5.739], [2.254, 3.703, 12.789], [9.549, 5.746, 5.66], [1.716, 1.654, 10.66], [9.846, 5.965, 11.146], [5.148, 8.707, 5.768], [6.307, 1.23, 8.201], [0.181, 9.492, 7.353], [1.838, 9.144, 10.752], [5.012, 5.273, 12.222], [9.697, 8.113, 9.547], [4.182, 6.654, 10.244], [7.339, 5.238, 9.089], [5.132, 10.328, 6.024], [7.801, 5.466, 12.731], [1.743, 5.409, 5.824], [5.978, 4.854, 8.266], [2.614, 4.705, 11.535], [0.517, 6.892, 7.631], [3.155, 1.765, 9.782], [3.657, 5.965, 11.629], [0.481, 6.482, 6.057], [0.49, 7.967, 5.272], [2.345, 2.781, 5.339], [3.814, 0.568, 5.479], [5.636, 8.887, 10.222], [1.742, 8.649, 9.209], [10.088, 1.261, 13.55], [2.765, 4.144, 6.194], [6.256, 7.944, 6.699], [7.916, 4.306, 10.272], [5.993, 0.218, 14.642], [8.501, 5.274, 7.936], [6.011, 2.88, 12.1], [6.557, 0.323, 5.362], [7.849, 10.387, 6.292], [4.939, 9.347, 11.6], [0.879, 8.135, 11.579], [1.267, 0.123, 5.167], [0.921, 2.462, 9.471], [5.297, 0.058, 7.65], [2.272, 2.344, 8.51], [1.971, 1.234, 7.38], [5.749, 4.013, 6.876], [7.004, 6.656, 6.081], [9.872, 7.636, 11.125], [9.417, 1.87, 22.264], [6.251, 8.892, 17.06], [6.583, 1.581, 16.911], [-0.179, 5.2, 18.589], [9.298, 0.246, 18.719], [3.019, 3.619, 22.691], [1.577, 7.118, 21.169], [4.168, 5.367, 22.257], [2.597, 3.55, 17.327], [4.16, 0.119, 18.636], [3.296, 8.753, 17.215], [9.416, 5.37, 22.273], [5.417, 5.368, 20.672], [5.459, 0.117, 22.638], [5.299, 1.908, 18.486], [1.412, 3.488, 19.035], [8.268, 7.121, 22.7], [3.721, 1.916, 16.951], [8.271, 0.126, 22.699], [1.406, 0.14, 18.965], [8.269, 3.618, 22.694], [4.166, 8.865, 22.263], [0.02, 9.056, 18.453], [0.167, 8.863, 20.688], [5.813, 4.327, 14.462], [-0.102, 1.947, 18.654], [9.322, 3.504, 18.424], [0.21, 3.621, 22.637], [6.466, 7.134, 19.095], [6.551, 3.577, 19.063], [1.128, 5.17, 16.998], [2.695, 8.866, 20.875], [8.89, 6.31, 18.172], [9.069, 5.812, 15.402], [2.526, 6.849, 17.124], [7.946, 1.871, 20.875], [0.211, 0.12, 22.638], [6.832, 7.12, 21.166], [8.726, 0.602, 15.888], [3.019, 7.118, 22.69], [9.418, 8.869, 22.275], [5.562, 5.306, 18.62], [7.946, 8.872, 20.888], [2.691, 5.368, 20.874], [0.311, 0.762, 15.326], [0.174, 1.869, 20.682], [3.607, 5.072, 16.388], [6.595, 0.192, 19.114], [0.165, 5.372, 20.686], [2.698, 1.867, 20.881], [5.46, 3.624, 22.638], [7.69, -0.199, 17.503], [3.02, 0.116, 22.694], [4.992, 8.662, 18.571], [4.1, 3.748, 18.619], [8.916, 8.66, 17.308], [4.046, 6.753, 18.482], [6.834, 0.121, 21.171], [1.142, 7.255, 18.702], [7.944, 5.371, 20.885], [5.459, 7.114, 22.634], [7.916, 7.038, 16.511], [6.83, 3.621, 21.166], [2.646, 0.141, 17.214], [4.166, 1.868, 22.27], [7.166, 7.899, 14.817], [5.42, 1.874, 20.687], [1.83, 7.198, 15.259], [0.21, 7.12, 22.647], [5.42, 8.864, 20.681], [1.581, 3.618, 21.165], [1.583, 0.117, 21.167], [3.857, 9.337, 14.298], [9.385, 3.48, 12.233], [0.747, 9.742, 16.688], [5.067, 5.549, 15.519], [5.618, 8.85, 14.563], [3.16, 7.743, 14.215], [7.865, 4.576, 14.448], [3.062, 6.953, 12.704], [7.199, 1.323, 15.245], [3.756, 3.15, 13.392], [7.926, 2.588, 14.222], [0.903, 2.037, 16.865], [6.36, 5.65, 16.72], [4.003, 0.744, 14.131], [4.628, 7.142, 15.058], [0.546, 5.649, 15.027], [7.383, 7.41, 12.902], [2.26, 0.708, 15.119]]}, "run_times": ["melt and quench of 2 cells with the learned potential PET-MAD, 64 runs (162 atoms): 2,383 to 5,736 s each on 4 vCPUs (AMD EPYC, Intel Xeon).", "r²SCAN relaxation, 128 runs (162 atoms): 90 to 1,083 s each on 16 vCPUs (AMD EPYC, Intel Xeon).", "HSE06 single point, 4 runs (162 atoms): 473 to 665 s each on 16 vCPUs (AMD EPYC, Intel Xeon)."]}